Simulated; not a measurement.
{"formula": "FeAl5", "space_group": "Pmma", "property": "magnetocrystalline anisotropy and orbital moments", "method": {"name": "r²SCAN with spin–orbit coupling, in the projected form, by second variation, summed by tetrahedra", "program": "dft", "known_error": "On 20 ferromagnetic metals in our tests, given their measured structures and orders, it had the measured easy direction for 16 and the anisotropy constant within a factor of two for 10, but another order can reverse its sign. r²SCAN has no unique form for spins that can tilt. On 60 random magnets with small cells, in the DFT code but with smearing, older PAW data and coarser k-meshes, the spin–orbit part in its multicollinear form, which we trust less, differed from the projected form's by a median of 21%, and had the other sign for 6. In the projected form, second variation came within 10% of self-consistent runs for 56 of the 58 of those that had both."}, "notes": ["The anisotropy is for 0 K, and includes the dipolar energy. We haven't tested the orbital moments against measurements.", "The remaining notes are on the crystal's structure and ground state.", "r²SCAN puts the magnetic metals Cr, Fe and Co too low in energy beside many of their compounds, so one that has been made can seem unstable, most of all where that element is among its competing phases.", "r²SCAN can give a metal moments that are too large, or that the real one lacks, and can choose the wrong order."], "caution": "The crystal's structure or ground state is in some doubt; see the notes after the results.", "structure": {"cell": {"a": 8.212, "b": 3.192, "c": 6.895}, "sites": [["Fe", "2e", 0.25, 0, 0.1886], ["Al", "2a", 0, 0, 0], ["Al", "2e", 0.25, 0, 0.5506], ["Al", "2f", 0.25, 0.5, 0.9035], ["Al", "4j", 0.0465, 0.5, 0.3143]], "relaxed_in": "r²SCAN", "starting_structure": "a calculated one from the Alexandria database"}, "values": {"anisotropy_constant_MJ_per_m3": 0.061, "anisotropy_energy_meV_per_magnetic_atom": 0.034, "easy_axis": "b", "hard_axis": "a", "direction_is_clear_of_the_k_point_error": false, "orbital_moments_μB": {"spins along b": {"Fe": 0.019}, "spins along c": {"Fe": 0.017}}}, "ground_state": {"method": "r²SCAN", "program": "dft", "energy_above_hull_meV_per_atom": 84, "magnetic_order": "antiferromagnetic"}, "notes_on_the_results": {"notes": ["In the calculated order, spins are parallel out to 3.19 Å, and opposed in all of the Fe–Fe pairs at 4.86 Å and in all at 5.81 Å. The real crystal's pattern can be another.", "Spin–orbit coupling is added to the collinear state by second variation. In r²SCAN the spin moments within atomic spheres are Fe ±1.01 μB.", "The easiest direction comes out as b. Spins along c cost 0.0342 meV per magnetic atom more, and along a, the hardest, 0.0508. The barrier between the first two is K = 0.061 MJ/m³, to within about 0.035 from the k-points and how they are summed. K is too near its error, so which direction is easier isn't settled.", "In meV per magnetic atom, the energy along c less that along b is made of +0.0301 from spin–orbit coupling in second variation with smearing, +0.0000 from removing the smearing and +0.0041 from the dipolar fields between the atoms (without a sample's shape). Half the change in each element's spin–orbit energy is Fe +0.0289, Al +0.0012. That splits what two elements cause together equally between them, and would add up to the first part if second order were exact.", "Orbital moments are means over a site's atoms, projected on orthogonalised (Löwdin) atomic orbitals, in second variation, and positive where parallel to the atom's spin.", "The dipolar part is summed over the spin density of the run without spin–orbit coupling. It leaves out each atom's field on itself, taking an atom to be all the points that lie nearest to it. With touching spheres as the atoms, it would be +0.0040 meV per magnetic atom, in place of +0.0041.", "In its projected form, r²SCAN sees the spin density only along the direction that is being tested, so a tilt of the spins away from that direction has no exchange field.", "The finest k-mesh has 1,728 points. The directions' energies are summed on it by tetrahedra, which have no smearing but converge more slowly with the k-mesh. The density, the spin and orbital moments and the elements' shares have a Gaussian smearing of 0.1 eV. The PAW data and the cutoff, of 561 eV, are the defaults of the DFT code.", "The remaining notes are on the crystal's structure and ground state.", "Another structure of this formula, one from Alexandria in space group I4/mcm, lies 31 meV per atom below the crystal."]}, "run_times": {"this_property": ["r²SCAN single point (12 atoms, 216 k-points, spin-polarised): 66 s on 4 vCPUs (Intel Xeon).", "NumPy and SciPy, dipolar sum over the spin density: 11 s on 4 vCPUs (Intel Xeon).", "r²SCAN single point with force-theorem magnetic anisotropy, continued from the converged state (12 atoms, 216 k-points, 1,728-point k-mesh for the non-self-consistent bands, spin-polarised): 7.7 min on 4 vCPUs (Intel Xeon).", "Together these used 36 vCPU-minutes."]}}